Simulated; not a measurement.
{"formula": "Ba(NH3)(BH4)2", "space_group": "Pnma", "property": "Seebeck coefficient against doping and temperature", "of": {"carriers": "electrons"}, "method": {"name": "Boltzmann equation at a constant relaxation time, on r²SCAN's bands with spin–orbit coupling", "program": "The DFT code and BoltzTraP2 26.3.1", "known_error": "In our only tests with gaps over 1 eV in r²SCAN, on three oxides and TiCoSb, whose gaps reach 2.2 eV, it fell short of all 14 measured coefficients, typically by a third. Our checks add no k-points between the lines that a note describes, so a value can occasionally be off by several times what they show, above all where many bands cross near an edge, as in a supercell."}, "notes": ["Each mass is that of one parabolic band with as many electrons and the same conductivity or Seebeck coefficient.", "The values without an axis are for grains of all orientations side by side.", "While one sign of carrier conducts, the coefficient depends on how the relaxation time changes with energy, and not on its length. The second set of values has scattering in proportion to the density of states, which in doped crystals missed measurements by more, nearly always falling short, and sometimes had the wrong sign.", "The highest power factor is sought among the dopings of 10¹⁷ to 10²¹ per cm³ that give the coefficient the carriers' own sign, and leave the Fermi level within 0.5 eV of the gap.", "Doping only moves the Fermi level in the static crystal's bands, which is crude at 10²¹ per cm³. Phonon drag and polarons are left out, and whether the crystal can be so doped or so heated isn't calculated.", "The remaining notes are on the crystal's structure and ground state.", "The gap in r²SCAN is typically 20 to 30% too narrow, by our tests."], "caution": "The crystal's structure or ground state is in some doubt; see the notes after the results.", "structure": {"cell": {"a": 12.733, "b": 5.007, "c": 9.178}, "sites": [["Ba", "4c", 0.1598, 0.25, 0.073], ["B", "4c", 0.228, 0.25, 0.3921], ["B", "4c", 0.4737, 0.25, 0.6603], ["N", "4c", 0.3813, 0.25, 0.0568], ["H", "4c", 0.1334, 0.25, 0.3718], ["H", "4c", 0.244, 0.25, 0.5233], ["H", "4c", 0.3921, 0.25, 0.7296], ["H", "4c", 0.4032, 0.25, 0.9504], ["H", "4c", 0.4503, 0.25, 0.5306], ["H", "8d", 0.0248, 0.0498, 0.8136], ["H", "8d", 0.0852, 0.5877, 0.6039], ["H", "8d", 0.2328, 0.5518, 0.835]], "relaxed_in": "r²SCAN", "starting_structure": "a measured one from the Crystallography Open Database"}, "values": {"net_doping_per_cm3": [1e+18, 1e+19, 1e+20, 1e+21], "seebeck_coefficient_microvolt_per_K": {"300 K": [-673, -475, -280, -99], "600 K": [-734, -535, -337, -138], "900 K": [-765, -567, -368, -170]}, "seebeck_coefficient_with_scattering_by_density_of_states_microvolt_per_K": {"300 K": [-616, -418, -229, -80], "600 K": [-701, -502, -305, -114], "900 K": [-740, -541, -343, -146]}, "seebeck_coefficient_by_axis_microvolt_per_K": {"a": {"300 K": [-674, -476, -282, -103], "600 K": [-741, -543, -345, -149], "900 K": [-776, -577, -379, -182]}, "b": {"300 K": [-690, -491, -296, -104], "600 K": [-736, -537, -338, -133], "900 K": [-761, -562, -364, -162]}, "c": {"300 K": [-656, -458, -263, -89], "600 K": [-724, -526, -328, -133], "900 K": [-760, -561, -363, -166]}}, "conductivity_over_relaxation_time_1e18_per_ohm_m_s": {"300 K": [0.013, 0.13, 1.3, 11], "600 K": [0.01, 0.1, 1.0, 8.8], "900 K": [0.0078, 0.078, 0.77, 6.7]}, "conductivity_over_relaxation_time_by_axis_1e18_per_ohm_m_s": {"a": {"300 K": [0.011, 0.11, 1.1, 10], "600 K": [0.0091, 0.091, 0.9, 8.0], "900 K": [0.0073, 0.072, 0.72, 6.5]}, "b": {"300 K": [0.014, 0.14, 1.4, 14], "600 K": [0.011, 0.11, 1.1, 10], "900 K": [0.0086, 0.086, 0.85, 7.5]}, "c": {"300 K": [0.015, 0.15, 1.4, 11], "600 K": [0.01, 0.1, 0.99, 8.2], "900 K": [0.0074, 0.074, 0.73, 6.3]}}, "fermi_level_above_the_conduction_band_bottom_eV": {"300 K": [-0.14, -0.08, -0.01, 0.08], "600 K": [-0.33, -0.21, -0.09, 0.05], "900 K": [-0.55, -0.37, -0.19, 0.01]}, "conductivity_mass_in_electron_masses": {"300 K": [2.1, 2.1, 2.2, 2.5], "600 K": [2.8, 2.8, 2.8, 3.2], "900 K": [3.6, 3.6, 3.7, 4.2]}, "seebeck_mass_in_electron_masses": {"300 K": [4.0, 4.0, 4.0, 3.6], "600 K": [3.2, 3.2, 3.2, 2.7], "900 K": [2.7, 2.7, 2.7, 2.4]}, "highest_power_factor_over_relaxation_time_1e10_W_per_m_K2_s": {"300 K": 14, "600 K": 19, "900 K": 20}, "doping_at_that_power_factor_per_cm3": {"300 K": 4e+20, "600 K": 5e+20, "900 K": 8e+20}, "seebeck_coefficient_at_that_power_factor_microvolt_per_K": {"300 K": -163, "600 K": -191, "900 K": -193}, "gap_of_these_bands_eV": 6.34}, "ground_state": {"method": "r²SCAN", "program": "dft", "energy_above_hull_meV_per_atom": 0, "magnetic_order": "none"}, "notes_on_the_results": {"notes": ["The bands have a gap of 6.34 eV, against a gap of 6.34 eV without spin–orbit coupling.", "The sums count the calculated bands' states within 1.2 eV of the band edges, with BoltzTraP2's limit on the Fermi function's argument (fd._FD_XMAX) set to 60. For the second set, our script finds the mean squared velocity at each energy in bins of 0.005 meV, on up to eight randomly shifted k-meshes.", "BoltzTraP2 interpolated the bands from 450 k-points that symmetry leaves distinct, and misses further points near the edges by about 1 meV. The crystal's lattice planes lie up to 12.7 Å apart, so each k-point near a band edge was put on a line of 16 across the zone, at right angles to those planes. As a check, the sums were repeated with lines of half as many, and with a Fourier series that is smoother from one line to the next, each time with other random shifts. That changes the given tables of Seebeck coefficients and conductivities by 4% or less, with a coefficient's size taken as at least 86 μV/K and at most 500.", "The remaining notes are on the crystal's structure and ground state.", "Its volume ends 5% smaller than in the measured structure from which it began, which is beyond the usual error.", "The crystal's relaxation began in space group P2_12_12_1 with 60 atoms in the primitive cell, and ended within 0.03 Å of the higher symmetry of space group Pnma."]}, "run_times": {"this_property": ["r²SCAN+SOC single point with band energies, 3 runs (60 atoms, 16 k-points): from 40 s (bands at 9 k-points) to 88 s (bands at 92 k-points) on 16 vCPUs, summing to 3.4 min.", "r²SCAN+SOC single point with band energies, 2 runs (60 atoms, 16 k-points): 4.3 min (bands at 182 k-points) and 7.5 min (bands at 183 k-points) on 16 vCPUs (Intel Xeon).", "BoltzTraP2, band interpolation and Boltzmann transport, 3 runs (60 atoms, 34 bands): from 27 s (247 irreducible k-points) to 36 s (450 irreducible k-points) on 4 vCPUs (AMD EPYC), summing to 93 s.", "Together these used 4.2 vCPU-hours."]}}